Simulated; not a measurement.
{"property": "binding energies and charge levels of a defect pair", "host": "litharge-type SnO", "formula": "SnO", "space_group": "P4/nmm", "defect": "Y on a site of Sn next to an interstitial H", "symbol": "Y_Sn–H_i", "method": "The defects' values and the gaps are calculated by DFT, and not measured. The main ones are the hybrid HSE06's, with r²SCAN's beside them where those were obtained. The program is the DFT code, a plane-wave PAW code, at 420 eV, with one mean-value k-point in each supercell. In every functional the cell is held at r²SCAN's lattice, and the host's sites and the distances between them are r²SCAN's. At each charge r²SCAN relaxed many starts in the small cell (sites, bonds made or broken, spins and random moves), and the best of those in the main cell. HSE06 then relaxed the best few at the charges that might be stable, with further starts where a carrier might settle on one atom. Charged cells have Kumagai and Oba's correction (Phys. Rev. B 89, 195205), by our own code, with the static permittivity. Band edges are the perfect crystal's in the same functional, a hybrid's from a coarse mesh plus r²SCAN's change to a fine one, and they aren't shifted to the measured gap. As a check of the size, r²SCAN's lowest structures were relaxed again in the large cell. There is no spin–orbit coupling, dispersion term or vibrational energy. Each run's spin is collinear and fixed. Open shells with no net spin were tried only on dangling bonds in a covalent crystal, or where some moments had turned over by themselves. Holes on separate anions were mostly tried only with parallel spins, so their net spin is undecided.", "known_error": "Against 60 measured levels of pairs, most of them in Si and none a deep one in an oxide, this method's HSE06 missed by 0.09 eV on average and by at most 0.42, so close levels or spins may be in the wrong order, and 14 of the 60 came out metastable or at or beyond a band's edge. Against 18 measured binding energies HSE06 missed by 0.21 eV on average and by at most 0.74, nearly always binding too strongly. Other functionals' values weren't checked against measurements. Levels in wide-gap oxides and nitrides are probably less sure, since they move with the share of exact exchange. The large cell moved about 95% of r²SCAN's levels and bindings by 0.09 eV or less, though it tends to move a layered host's further. Searching 61 defects again, with three times the random moves, found a lower state in HSE06 for 5 of them, by 0.2 to 0.5 eV, and at 7 of 183 stable charges.", "definitions": "The two parts are nearest neighbours of their kinds of site, and an interstitial lies beside its partner or on an atom beside it. A binding energy is the separate parts' energy less the pair's, so it's positive where they attract. At a fixed charge the parts share it in the cheapest way that their counted states allow, which may leave a hole (h⁺) or an electron (e⁻) to the crystal. At a given Fermi level each has its own stable charge, and electrons come and go at that level. A neutral defect is the lowest of its neutral state and its charged ones with their carriers given to the crystal, at the band's edge or self-trapped. Each charge has the lowest sites, shape and spin that were found for it, so a level may join states on unlike sites. Levels are thermodynamic. Stable charges, structures and unlabelled values are HSE06's. A level at or just beyond an edge is of a localised state, and may lie inside the real gap, above all where HSE06's is too narrow. Another functional's values are for the same charges, from its own valence band, and may lie outside its own gap. They're left out where no such state was obtained in it, or its lowest isn't counted. A state isn't counted if a carrier has over 30% of its weight spread on the far half of the atoms, so shallow, hydrogen-like levels are missing, and such a donor or acceptor shows as charged across the gap. Nor is one in which the host breaks down at an extreme charge, by joining its anions with more holes than the parts bring or by further atoms leaving their sites, though most that have a milder charge's shape do count, as do most pairs with v_O at +2. Such states weren't searched in full. A state's energy is its cell's less the perfect cell's, with its electrons exchanged at the valence band's top and no reservoir for its atoms. Its nearest atoms are in Å from its middle. An atom's moment is the spin in its share of the cell, which can be a neighbour's dangling bond's. A small v is a vacancy.", "notes_with_values_in_HSE06_unless_they_name_another_method": [], "band_gap_eV": {"HSE06": 0.61, "r2SCAN": 0.37}, "binding_energies": {"at_fixed_charge": [{"reaction": "Y_Sn(+1) + H_i(+1) + 2 e⁻ → Y_Sn–H_i(0)", "binding_eV": {"HSE06": 1.54}}], "by_fermi_level_in_HSE06": [{"fermi_level": "the valence band's top", "reaction": "Y_Sn(+1) + H_i(+1) + 2 e⁻ → Y_Sn–H_i(0)", "binding_eV": {"HSE06": 0.32}}, {"fermi_level": "mid-gap", "reaction": "Y_Sn(+1) + H_i(+1) + 2 e⁻ → Y_Sn–H_i(0)", "binding_eV": {"HSE06": 0.93}}, {"fermi_level": "the conduction band's bottom", "reaction": "Y_Sn(+1) + H_i(+1) + 2 e⁻ → Y_Sn–H_i(0)", "binding_eV": {"HSE06": 1.54}}], "between_neutral_defects_in_HSE06": {"binding_eV": {"HSE06": 1.54}, "with_their_carriers_in_the_crystal": ["Y_Sn(+1)", "H_i(+1)"]}}, "stable_charges_in_HSE06": [0], "charge_transition_levels": [], "levels_at_or_just_beyond_an_edge_in_HSE06": [{"transition": "(+2/0)", "above_valence_band_eV": {"HSE06": -0.05, "r2SCAN": -0.36, "r2SCAN_in_the_large_cell": -0.34}, "below_conduction_band_in_HSE06_eV": 0.67}], "parts_alone": {"Y_Sn": {"stable_charges_in_HSE06": [1], "charge_transition_levels": []}, "H_i": {"stable_charges_in_HSE06": [1], "charge_transition_levels": [], "levels_at_or_just_beyond_an_edge_in_HSE06": [{"transition": "(+1/-1)", "above_valence_band_eV": {"HSE06": 0.71, "r2SCAN": 0.43, "r2SCAN_in_the_large_cell": 0.43}, "below_conduction_band_in_HSE06_eV": -0.1}]}}, "states": [{"method": "HSE06", "charge": 2, "stable_for_fermi_levels_eV": null, "net_spin_μB": 0, "structure": "One O lies between the sites, with 1 H at 0.98 Å, 1 Y at 2.17 Å, 2 Sn at 2.29 to 2.86 Å and 2 O at 2.64 to 2.74 Å. One Y lies on a 4-fold site of Sn, with 5 O at 2.17 to 2.23 Å and 1 H at 2.81 Å. One H lies between the sites, with 1 O at 0.98 Å. A 4-fold site of O is empty, 2.30 Å from the O, 4.44 Å from the Y and 1.89 Å from the H. Of the host's other atoms, these have drawn apart: Sn–O from 2.22 to 2.92 Å.", "energy_eV": {"HSE06": 2157.573}, "of_which_Kumagai_Oba_correction_eV": 0.336}, {"method": "HSE06", "charge": 0, "stable_for_fermi_levels_eV": [0.0, 0.61], "net_spin_μB": 0, "structure": "One Y lies on a 4-fold site of Sn, with 1 H at 2.06 Å and 4 O at 2.21 to 2.22 Å. One H lies between the sites, with 1 Y at 2.06 Å, 4 O at 2.70 to 2.72 Å and 5 Sn at 2.70 to 3.04 Å. Those two atoms are 2.06 Å apart.", "energy_eV": {"HSE06": 2157.466}, "of_which_Kumagai_Oba_correction_eV": 0, "nearest_atoms": ["Y 0.00 0.00 1.03", "H 0.00 0.00 -1.03", "O 0.00 -1.96 2.06", "O 0.00 1.96 2.06", "O -1.96 0.01 2.06", "O 1.96 0.00 2.06", "Sn 1.84 -1.84 -1.75", "O 1.91 0.02 -2.95", "O 0.00 -1.90 -2.95", "Sn -1.85 -1.84 -1.75", "O -1.91 0.01 -2.95", "O -0.01 1.93 -2.95", "Sn 1.85 1.87 -1.75", "Sn -1.86 1.86 -1.75", "Sn 0.00 0.01 -4.07"]}], "search": {"charges_tried": [-2, -1, 0, 1, 2], "r2SCAN_relaxations_in_the_small_cell": 344, "r2SCAN_relaxations_in_the_main_cell": 33, "HSE06_relaxations": 6}, "host_crystal": {"lattice": "relaxed in r²SCAN", "primitive_cell_Å": ["3.8076 0.0000 0.0000", "0.0000 3.8076 0.0000", "0.0000 0.0000 4.9395"], "atoms_Å": ["Sn 0.9519 0.9519 1.1471", "Sn 2.8557 2.8557 3.7924", "O 2.8557 0.9519 0.0000", "O 0.9519 2.8557 0.0000"], "static_permittivity_in_r2SCAN_xx_yy_zz": [20.8, 20.8, 11.6], "supercells": {"small": {"atoms": 72, "nearest_image_Å": 11.3}, "main": {"atoms": 120, "nearest_image_Å": 13, "matrix": [[-1, -2, 2], [2, 1, 2], [-2, 3, 0]], "k_point": [0.23, -0.23, -0.25]}, "large": {"atoms": 240, "nearest_image_Å": 17}}}, "run_times": ["search of many r²SCAN relaxations, four at a time, in the small cell, 9 runs (72 to 73 atoms): 1,116 to 2,606 s each on 16 vCPUs (AMD EPYC).", "r²SCAN relaxation, in the main cell, 34 runs: 53 to 331 s each on 8 vCPUs (AMD EPYC, Intel Xeon).", "HSE06 band edges, in the primitive cell (4 atoms): 7 s on 32 vCPUs (AMD EPYC).", "r²SCAN band edges, in the primitive cell, 2 runs (4 atoms): 6 to 8 s each on 32 vCPUs (AMD EPYC).", "HSE06 relaxation, in the main cell, 7 runs: 6 to 10 s each on one H100.", "r²SCAN relaxation, in the large cell, 3 runs: 5 to 12 s each on one H100."]}